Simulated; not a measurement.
{"formula": "Cs2RbTlI4", "space_group": "P2/m", "property": "band gap", "method": {"name": "HSE06, without phonons or spin–orbit coupling, but for the values that name the coupling", "program": "dft", "known_error": "In our tests on ten halides of Tl or Pb, HSE06 without spin–orbit coupling missed the measured gap by 0.3 eV on average, either way."}, "notes": ["The change that spin–orbit coupling makes to the gap is from HSE06 made self-consistent with it.", "In our tests on five halides of Tl or Pb, HSE06's gap with the coupling was 0.4 to 1.0 eV narrower than the measured one.", "Coordinates of k are in the reciprocal axes of the conventional cell."], "values": {"band_gap_eV": 4.22, "gap_type": "indirect", "valence_top_at": "zone-boundary point k = (0, 0.5, 0.5)", "conduction_bottom_at": "zone-boundary point k = (0, 0, 0.5)", "least_direct_gap_eV": 4.32, "least_direct_gap_at": "zone-boundary point k = (0, 0, 0.5)", "band_gap_with_spin_orbit_eV": 3.85, "least_direct_gap_with_spin_orbit_eV": 3.91}, "structure": {"cell": {"a": 9.034, "b": 5.214, "c": 9.09, "beta": 109.3}, "sites": [["Cs", "1a", 0, 0, 0], ["Cs", "1e", 0.5, 0.5, 0], ["Rb", "1f", 0, 0.5, 0.5], ["Tl", "1g", 0.5, 0, 0.5], ["I", "2m", 0.2495, 0, 0.7301], ["I", "2n", 0.2633, 0.5, 0.2732]], "relaxed_in": "r²SCAN+rVV10", "starting_structure": "a calculated one from the Alexandria database"}, "ground_state": {"method": "r²SCAN+rVV10", "program": "dft", "energy_above_hull_meV_per_atom": 34, "band_gap_eV": 3.78, "band_gap_with_spin_orbit_eV": 3.41, "magnetic_order": "none"}, "run_times": {"this_property": ["HSE06 single point with band energies, 2 runs (8 atoms, 12 k-points): 9 s (bands at 2 k-points) and 15 s (bands at 6 k-points) on 16 vCPUs (Intel Xeon).", "HSE06+SOC single point with band energies (8 atoms, 12 k-points, bands at 2 k-points): 1.9 min on 16 vCPUs (Intel Xeon).", "Together these used 37 vCPU-minutes."]}}